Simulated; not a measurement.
{"formula": "NiGa", "space_group": "Pm-3m", "property": "thermal expansion", "method": {"name": "the quasi-harmonic approximation to first order (Grüneisen's relation), by finite displacements in r²SCAN", "program": "The DFT code for the forces and stresses, with our own scripts for the phonons and their sums", "known_error": "In our test of r²SCAN on 24 metals, mostly elements, the mean coefficient near 300 K was typically 10% from the measured one, and nine in ten were within 27%."}, "notes": ["The phonons are frozen waves at 6 special wavevectors, in supercells of up to 12 atoms, with the crystal pulled and pushed by up to 0.8%.", "The modes and the stiffness are kept as at 0 K, so above 300 K a real crystal's coefficient usually rises further than these do.", "The full quasi-harmonic approximation, which lets the crystal soften as it swells, is no surer than the first order. Here the full approximation takes each frequency as a straight line in the strain. In our test on seven cubic crystals, a fifth to a third of its rise over the first-order value came from that simplification.", "The listed modes are at the volume of 0 K, and their Grüneisen parameters are for pressure from all sides. A single mode's is less sure than a group's, above all at a low frequency.", "Left out are defects, melting and other changes of phase, and any anharmonicity beyond the modes' shift with strain.", "A mean coefficient is over the directions, and at one temperature unless a range is named. The bulk moduli are Reuss's bound. Those at 0 and 300 K are the static lattice's at those temperatures' volumes, so they have only the softening that comes from swelling. The modes are grouped by frequency, and their Grüneisen parameters are weighted by heat capacity. Those, the thermal pressures and any compliances are at the volume of 0 K with zero-point motion, and the mean coefficient is the thermal pressure over three times the modulus there.", "Wavevectors q are in the reciprocal axes of the conventional cell.", "The remaining notes are on the crystal's structure and ground state.", "A real form can lie above another if it is made at high pressure or temperature. DFT can also misrank two forms, as r²SCAN puts rutile above anatase, and hcp Co above bcc."], "caution": "Some of these results are doubtful; see the notes after them.", "structure": {"cell": {"a": 2.878}, "sites": [["Ni", "1a", 0, 0, 0], ["Ga", "1b", 0.5, 0.5, 0.5]], "relaxed_in": "r²SCAN", "starting_structure": "a measured one from the Crystallography Open Database"}, "values": {"mean_linear_expansion_at_300_K_1e-6_per_K": 17.4, "mean_linear_expansion_by_temperature_1e-6_per_K": {"100 K": 12.5, "200 K": 16.4, "300 K": 17.4, "400 K": 17.8, "500 K": 18.0, "700 K": 18.2, "1000 K": 18.4, "1300 K": null}, "mean_linear_expansion_from_300_to_1000_K_1e-6_per_K": 18.1, "fully_quasi_harmonic_expansion_at_300_K_1e-6_per_K": 19.9, "electrons_part_of_expansion_1e-6_per_K": 0.1, "mean_gruneisen_parameter_at_300_K": 2.7, "mean_frequency_by_third_of_the_modes_cm-1": {"lowest": 90, "middle": 157, "highest": 219}, "gruneisen_parameter_by_third_of_the_modes": {"lowest": 3.0, "middle": 2.7, "highest": 2.4}, "part_of_mean_expansion_by_third_of_the_modes_1e-6_per_K": {"lowest": 6.7, "middle": 5.8, "highest": 4.8}, "thermal_pressure_at_300_K_MPa_per_K": 9.0, "zero_point_swelling_percent_of_volume": 0.58, "volume_at_300_K_Å3_per_atom": 12.12, "density_at_300_K_g_per_cm3": 8.79, "static_bulk_modulus_GPa": 176, "bulk_modulus_at_0_K_GPa": 172, "bulk_modulus_at_300_K_GPa": 164, "heat_capacity_at_constant_pressure_at_300_K_J_per_K_mol_atoms": 25.0, "specific_heat_at_300_K_J_per_g_K": 0.389, "electrons_part_of_heat_capacity_J_per_K_mol_atoms": 0.3, "calculated_wavevectors": [{"at": "q = (1/6, 0, 0)", "percent_of_zone": 7.4, "modes_as_cm-1_and_gruneisen_parameter": [[60, 2.4], [60, 2.4], [86, 2.3], [202, 2.55], [202, 2.55], [214, 2.38]]}, {"at": "X", "percent_of_zone": 3.7, "modes_as_cm-1_and_gruneisen_parameter": [[132, 3.5], [132, 3.5], [153, 2.2], [153, 2.2], [190, 2.52], [218, 1.91]]}, {"at": "q = (1/3, 1/6, 0)", "percent_of_zone": 29.6, "modes_as_cm-1_and_gruneisen_parameter": [[71, 2.8], [116, 2.6], [148, 3.0], [174, 2.65], [190, 2.19], [224, 2.34]]}, {"at": "q = (1/2, 1/3, 0)", "percent_of_zone": 14.8, "modes_as_cm-1_and_gruneisen_parameter": [[78, 3.0], [100, 1.9], [150, 2.3], [157, 2.7], [236, 2.49], [239, 2.39]]}, {"at": "q = (1/3, 1/3, 1/6)", "percent_of_zone": 29.6, "modes_as_cm-1_and_gruneisen_parameter": [[67, 4.1], [101, 3.6], [130, 2.5], [178, 2.45], [223, 2.36], [225, 2.47]]}, {"at": "q = (1/2, 1/3, 1/3)", "percent_of_zone": 14.8, "modes_as_cm-1_and_gruneisen_parameter": [[109, 3.2], [110, 3.0], [128, 4.4], [188, 1.98], [216, 2.47], [225, 2.32]]}]}, "measured": ["Measured: linear thermal expansion coefficient 15.7 10⁻⁶/K (293 K, provisional recommended values).", "Measured: volume 12.02 Å³/atom (diffraction).", "Measured: volume 12.09 Å³/atom (diffraction)."], "ground_state": {"method": "r²SCAN", "program": "dft", "energy_above_hull_meV_per_atom": 41, "magnetic_order": "none"}, "notes_on_the_results": {"notes": ["As a check, a set that samples the zone more coarsely (4 special wavevectors, in supercells of up to 12 atoms) gives a mean coefficient of 16.9 × 10⁻⁶/K and a mean Grüneisen parameter of 2.63, both at 300 K. Both sets were chosen by the learned potentials PET-MAD and PET-OMat, which give 18.7 and 20.6 × 10⁻⁶/K for the mean coefficient at 300 K, on structures that the potentials relaxed and DFT didn't.", "By 1300 K its mean length has changed by over 1.7%, beyond which this first-order theory isn't trusted. At face value, and if the crystal stays solid, its mean coefficient is 18.5 × 10⁻⁶/K at 1300 K, which isn't counted as a result.", "In the coarser set of wavevectors, the Grüneisen parameters of the groups of modes differ by up to 0.40, and their mean frequencies by up to 7%.", "No mode at these wavevectors has a negative Grüneisen parameter.", "In DFT the crystal has no imaginary mode at the wavevectors that were calculated for these numbers, near the volume that zero-point motion gives it. The electrons are smeared by 0.25 eV, which can hide an instability that comes from states near the Fermi level. The crystal is stable throughout the zone in the learned potentials PET-MAD and PET-OMat, on structures that the potentials relaxed and DFT didn't. But in the learned potential PET-OMAD, which relaxes the structure in place of DFT, the crystal has an imaginary mode of 31i cm⁻¹ at rest or under a slight strain. None of the distortions that DFT tried, which a separate search in learned potentials chose and which were frozen in with nothing relaxed, lowers its energy by as much as 0.3 meV per atom. If it has a very soft mode after all, so few wavevectors miss what that adds.", "A separate calculation of its harmonic spectrum, by frozen waves, found no imaginary mode at its own wavevectors.", "The remaining notes are on the crystal's structure and ground state.", "The crystal lies 41 meV per atom above another structure of this formula, one built by analogy with a form of NiIn, in space group P6/mmm."]}, "run_times": {"this_property": ["The learned potential PET-OMAD, relaxation, and quasi-harmonic phonons in supercells (2-atom unit cell): 25 s on 4 vCPUs (AMD EPYC).", "The learned potential PET-MAD, relaxation, and quasi-harmonic phonons in supercells (2-atom unit cell): 36 s on 4 vCPUs (AMD EPYC).", "The learned potential PET-OMat, relaxation, and quasi-harmonic phonons in supercells (2-atom unit cell): 23 s on 4 vCPUs (AMD EPYC).", "The learned potential PET-MAD, search for soft phonons and shears in small supercells, with nothing relaxed (2-atom unit cell, 13 irreducible q-points): 20 s on 4 vCPUs (AMD EPYC).", "The learned potential PET-OMat, search for soft phonons and shears in small supercells, with nothing relaxed (2-atom unit cell, 13 irreducible q-points): 15 s on 4 vCPUs (AMD EPYC).", "r²SCAN single point, 19 runs: from 11 s (2 atoms, 9,826 k-points) to 80 s (12 atoms, 180 k-points) on 4 vCPUs (Intel Xeon), summing to 7.2 min.", "r²SCAN single point, 19 runs: from 6 s (8 atoms, 864 k-points) to 34 s (12 atoms, 200 k-points, 530 eV cutoff) on 16 vCPUs, summing to 5.6 min.", "Together these used 2.1 vCPU-hours."]}}